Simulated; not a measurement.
{"formula": "Sr2Au6ZnSn", "space_group": "C2/m", "property": "Mössbauer parameters", "of": {"nucleus": "197Au"}, "method": {"name": "r²SCAN", "program": "dft", "known_error": "Those of linear gold(I) were 11 to 38% too small, and those of square-planar gold(III) up to 1.9 mm/s off, most of all where the measured one is near zero."}, "notes": ["Spin–orbit coupling is left out, which can move the gradients at and beside Au and Sn. In our tests it moved some heavy elements' by next to nothing, and Bi's in Bi₂Se₃ by over half.", "The line was fitted to shifts from −1.47 to +2.45 mm/s, so one outside that range may be further off."], "structure": {"cell": {"a": 13.153, "b": 5.588, "c": 9.101, "beta": 134.01}, "sites": [["Sr", "4i", 0.249, 0, 0.789], ["Au", "4i", 0.2437, 0, 0.3903], ["Au", "8j", 0.0024, 0.2491, 0.7638], ["Zn", "2a", 0, 0, 0], ["Sn", "2d", 0, 0.5, 0.5]], "relaxed_in": "r²SCAN", "starting_structure": "a calculated one from the Alexandria database"}, "values": {"sites": {"Au1": {"isomer_shift_mm_per_s": null, "quadrupole_splitting_mm_per_s": -2.12, "Vzz_1e21_V_per_m2": -20.0, "asymmetry": 0.05, "Vzz_axis": "at 37° to its shortest bond (to Zn)"}, "Au2": {"isomer_shift_mm_per_s": null, "quadrupole_splitting_mm_per_s": -2.15, "Vzz_1e21_V_per_m2": -19.9, "asymmetry": 0.3, "Vzz_axis": "at 37° to its shortest bond (to Zn)"}}}, "ground_state": {"method": "r²SCAN", "program": "dft", "energy_above_hull_meV_per_atom": 87, "magnetic_order": "none"}, "notes_on_the_results": {"notes": ["The parameters are for atoms at rest. Velocities are for the γ ray of 77.3 keV. The splitting has the sign of eQVzz, for the ground level's tabulated quadrupole moment Q of +547 mb (Stone, IAEA, INDC(NDS)-0833, 2021). A site's number counts its element's sites in the structure's order.", "At Au1 the isomer shift comes out as +3.79 mm/s.", "At Au2 the isomer shift comes out as +3.39 mm/s.", "By Löwdin's projections in the DFT code, Au1's d orbitals hold 9.75 electrons, and dxy + dx²−y² − (dxz + dyz)/2 − dz² is +0.04, with z along the axis of Vzz; Au2's d orbitals hold 9.72 electrons, and dxy + dx²−y² − (dxz + dyz)/2 − dz² is +0.05, with z along the axis of Vzz. These counts move charge from anions to cations, so they compare only between sites with like neighbours, and to about 0.03 electron. A positive imbalance makes Vzz more positive, but uneven p orbitals, which aren't counted, often outweigh it.", "The isomer shift is against a source in Pt, from the density at the nucleus by a straight line that is fitted to the measured shifts of 12 sites. It misses those by nearly a fifth of their range, so the shift isn't given as a value."]}, "run_times": {"this_property": ["r²SCAN single point with electric field gradients (10 atoms, 1,944 k-points): 73 s on 16 vCPUs (Intel Xeon).", "r²SCAN single point with electric field gradients on a coarser k-mesh as a check (10 atoms, 768 k-points): 1.9 min on 4 vCPUs (Intel Xeon).", "r²SCAN single point (10 atoms, 360 k-points): 24 s on 16 vCPUs (Intel Xeon).", "Together these used 33 vCPU-minutes."]}}